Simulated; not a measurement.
{"material": "amorphous SiO₂/largely crystalline HfO₂ with an oxide layer of 50% Mo and 50% Pm", "family": "dipole layers between amorphous silica and largely crystalline hafnia", "design": {"dopant": "Mo", "codopant": "Pm", "share": 50}, "added_cations_1e14_per_cm2": {"Mo": 3.63, "Pm": 3.63}, "method": "Learned potentials made this structure. NEP89 quenched the two films, and PET-MAD relaxed them, and then, with every mass set to 25 u, melted the middle of the stack at 5000 K, held it at 3200 K for 4.5 ps, cooled it to 1400 K in 9 ps and then to 100 K, and relaxed it. r²SCAN in our DFT code at 500 eV (PAW, Γ point, dipole correction) then relaxed it for up to 12 steps, towards 0.12 eV/Å. Atoms tagged 0 stayed where the potentials put them, and those tagged 2 moved as one body. The undoped stacks' and crystalline oxides' values were calculated beforehand in our DFT code, with the same PAW files. A threshold shift is the vacuum step of a blank, which is the same stack with a layer of HfO₂, less this stack's. The learned potential is poor for open 4f shells, so it melted La in place of Pm, and only the DFT relaxation tells the two apart. There Pm is trivalent, with its 4f electrons held in the core, so their levels are left out of the gap.", "check_against_measurements": "This method missed its check: for six elements, differences between mean shifts were 0.32 V off, where 0.25 was allowed and predicting no change gives 0.44. That supports a large change's direction, and not its size. The other quantities are unchecked. No measured shift was compared for Mo. No measured shift was compared for Pm.", "limits": "There is no silicon channel, gate metal or fixed charge, and the layer was put at the interface by hand. The potentials have no explicit long-range electrostatics. PET-MAD's energies favour large dipoles more than r²SCAN's do, so it probably exaggerates differences between layers. The slab's free faces can set its gap. The melt's height is fixed by an assumed volume for each oxide, which the added thickness mostly repeats.", "note": "This is one small glass. Its step scatters from glass to glass by 0.6 to 1.2 V, depending on the layer, so only the mean of many is a prediction. A state's shares are as our DFT code divides it among the atoms, and another division would give other shares.", "caution": "Some of these results are doubtful; see the notes after them.", "zero_of_the_shifts": "The blank only adds HfO₂ to HfO₂, which should shift nothing, yet its vacuum step lies 0.26 ± 0.05 V from that of the stack with no layer, for an unknown cause. So the zero of these shifts is unsure by about that much, and those from the blank were mostly more negative than the measured ones.", "threshold_shift_of_all_cells_V": {"mean": -0.366, "standard_error": 0.074, "cells": 124, "mean_from_the_stack_with_no_layer": -0.095}, "r2SCAN": {"vacuum_step_hafnia_less_silica_eV": -0.686, "slab_gap_eV": 2.144, "highest_filled_state_shares": {"O": 0.96, "Si": 0.0, "Hf": 0.04, "Mo": 0.0, "Pm": 0.0}, "lowest_empty_state_shares": {"O": 0.39, "Si": 0.01, "Hf": 0.0, "Mo": 0.58, "Pm": 0.02}, "threshold_shift_V": -0.33, "largest_force_left_eV_per_angstrom": 0.09, "dopants": {"Mo": {"effective_coordination_number": 4.28, "oxygen_bond_angstrom": 1.81, "share_of_its_oxygens_on_Si": 0.37, "share_of_its_oxygens_on_Hf": 0.21}, "Pm": {"effective_coordination_number": 5.39, "oxygen_bond_angstrom": 2.354, "share_of_its_oxygens_on_Si": 0.24, "share_of_its_oxygens_on_Hf": 0.48}}, "Si_O_Si_bridges": 42, "oxygens_on_one_Si": 12, "O_O_bonds": 0}, "structure_from_the_learned_potentials": {"cell_angstrom": [10.5, 10.5, 30.0], "elements": "O Si O O O Si Si Si Si O O Si O O O O Si O O O O O O Si O Si O O O O O Si O O O O Si O O Si O O Si O Si Si O O O Si Si Si Si O Si Si O Si O O O Si Si O O O O O O O O O O Hf O O O Hf Hf Hf O O O Hf O O O O Hf Hf Hf Hf O Hf Hf O O O O O Hf Hf O O O Hf Hf Hf O O O O O O O Hf O O O O O O O Hf O O Hf Hf Hf O O Hf O O O O Hf O O O O O O Hf O O Mo O O O Pm O O O Mo Pm O Mo O O O Pm O O O O Pm O Mo O", "tags": "10011101111111000001100011010111011110101011100001010001110100000111000122221112212121111111212211222121222122221112111221121212211122112211221211111111111111111111111111", "positions_angstrom": [[4.764, 9.796, 11.974], [4.524, 10.298, 5.801], [1.972, 4.996, 6.347], [3.277, 10.411, 9.883], [1.854, 5.182, 10.573], [3.065, 2.822, 12.342], [3.104, 3.962, 6.917], [9.611, 6.629, 11.97], [5.888, 8.982, 11.139], [0.918, 8.572, 10.135], [7.056, 5.856, 10.138], [0.682, 9.034, 11.661], [3.067, 1.245, 12.208], [7.369, 3.293, 10.549], [4.598, 0.019, 7.439], [3.506, 0.895, 5.138], [0.924, 6.164, 6.812], [7.426, 4.479, 6.194], [9.435, 8.549, 8.511], [10.21, 5.166, 12.267], [7.35, 9.607, 11.437], [1.912, 10.171, 6.743], [0.801, 6.593, 8.381], [9.848, 1.529, 6.145], [0.186, 7.744, 12.552], [8.01, 7.54, 14.255], [3.828, 8.836, 5.577], [6.173, 4.803, 12.33], [4.62, 3.964, 6.25], [1.507, 3.328, 12.422], [4.441, 5.808, 10.439], [10.443, 7.587, 9.3], [3.237, 8.404, 8.095], [8.321, 1.543, 12.105], [7.754, 9.159, 14.454], [2.086, 5.814, 13.176], [3.324, 10.345, 11.518], [7.57, 10.186, 7.394], [4.832, 5.854, 17.081], [2.565, 8.672, 6.621], [9.989, 10.1, 11.846], [9.697, 3.078, 6.552], [9.978, 5.138, 17.508], [5.858, 7.489, 11.764], [5.852, 5.966, 11.222], [2.15, 1.126, 6.021], [9.974, 0.565, 7.458], [9.91, 5.659, 6.428], [6.497, 2.114, 6.781], [3.328, 4.723, 10.013], [7.138, 0.727, 6.211], [8.561, 0.193, 11.282], [8.919, 4.444, 6.9], [8.658, 4.427, 8.518], [4.135, 9.626, 8.724], [7.326, 4.436, 9.417], [5.442, 9.056, 9.559], [1.336, 4.923, 12.108], [6.092, 4.233, 8.396], [2.138, 9.438, 12.189], [2.488, 2.455, 6.917], [8.942, 10.105, 8.276], [6.124, 3.7, 6.853], [1.508, 7.546, 6.138], [8.492, 1.073, 5.366], [8.257, 6.879, 12.808], [8.745, 0.36, 9.688], [9.518, 6.821, 10.389], [3.309, 4.565, 8.382], [6.03, 0.002, 5.265], [0.724, 1.404, 5.288], [3.694, 3.414, 10.951], [3.593, 2.768, 23.044], [5.343, 3.885, 23.326], [0.096, 5.295, 22.844], [5.336, 5.256, 24.794], [0.21, 9.584, 19.128], [7.033, 0.292, 20.727], [7.062, 5.713, 20.74], [7.096, 1.302, 24.435], [7.094, 0.045, 22.853], [8.719, 1.427, 20.819], [1.842, 0.006, 24.807], [2.666, 5.475, 17.612], [7.09, 8.019, 23.036], [3.59, 6.962, 19.112], [1.849, 9.436, 21.182], [5.514, 8.562, 16.986], [1.886, 8.262, 19.505], [3.561, 0.393, 20.713], [0.176, 5.637, 20.801], [1.834, 2.891, 19.479], [3.581, 5.296, 22.844], [8.756, 2.943, 19.4], [8.846, 3.884, 23.328], [8.84, 5.258, 24.795], [1.773, 1.443, 20.979], [6.591, 9.799, 19.014], [8.848, 0.006, 24.805], [5.343, 0.007, 24.808], [5.34, 9.137, 23.335], [3.628, 5.662, 20.844], [3.59, 0.044, 22.851], [3.594, 9.522, 19.212], [0.095, 2.769, 23.046], [3.586, 6.547, 24.429], [1.844, 3.886, 23.332], [0.042, 0.349, 20.655], [0.095, 0.046, 22.847], [0.089, 8.02, 23.039], [5.347, 2.449, 24.855], [1.836, 7.699, 24.859], [9.138, 4.105, 21.062], [5.34, 9.401, 21.219], [4.573, 2.232, 16.318], [3.594, 1.299, 24.435], [7.02, 7.246, 19.278], [8.85, 6.657, 20.937], [5.3, 6.798, 21.018], [1.846, 2.448, 24.862], [5.341, 7.696, 24.857], [8.76, 9.375, 20.996], [3.42, 1.725, 19.146], [7.088, 6.549, 24.424], [0.613, 4.799, 18.765], [7.086, 5.295, 22.84], [5.26, 8.242, 19.541], [8.841, 9.137, 23.331], [0.095, 1.298, 24.435], [0.064, 1.974, 19.162], [1.946, 6.769, 21.064], [8.954, 8.013, 19.302], [7.097, 2.77, 23.041], [8.836, 7.699, 24.856], [5.298, 4.269, 21.188], [1.754, 4.152, 21.158], [1.839, 9.137, 23.332], [3.589, 8.02, 23.045], [5.936, 2.142, 13.051], [5.392, 1.43, 20.816], [1.84, 5.257, 24.806], [8.844, 2.449, 24.862], [8.738, 0.764, 15.684], [0.089, 6.551, 24.429], [1.849, 7.216, 17.242], [8.634, 9.132, 17.311], [9.268, 9.521, 15.715], [8.205, 3.588, 13.847], [6.752, 6.764, 14.949], [0.475, 9.554, 15.506], [6.517, 0.356, 17.021], [3.947, 7.563, 14.937], [0.217, 7.174, 19.491], [7.27, 1.733, 18.624], [7.172, 3.111, 12.464], [1.374, 7.036, 14.912], [9.193, 3.672, 17.408], [3.134, 3.063, 15.62], [3.711, 3.211, 13.79], [2.257, 3.343, 17.322], [3.041, 4.936, 15.647], [5.307, 3.084, 19.125], [7.242, 4.368, 19.299], [1.731, 2.095, 15.131], [9.076, 6.394, 17.824], [0.282, 5.107, 16.071], [9.975, 2.966, 15.259], [3.384, 4.453, 19.238], [5.249, 7.145, 15.967], [9.395, 7.541, 15.105]]}, "structure_after_r2SCAN": {"cell_angstrom": [10.5, 10.5, 30.0], "elements": "O Si O O O Si Si Si Si O O Si O O O O Si O O O O O O Si O Si O O O O O Si O O O O Si O O Si O O Si O Si Si O O O Si Si Si Si O Si Si O Si O O O Si Si O O O O O O O O O O Hf O O O Hf Hf Hf O O O Hf O O O O Hf Hf Hf Hf O Hf Hf O O O O O Hf Hf O O O Hf Hf Hf O O O O O O O Hf O O O O O O O Hf O O Hf Hf Hf O O Hf O O O O Hf O O O O O O Hf O O Mo O O O Pm O O O Mo Pm O Mo O O O Pm O O O O Pm O Mo O", "tags": "10011101111111000001100011010111011110101011100001010001110100000111000122221112212121111111212211222121222122221112111221121212211122112211221211111111111111111111111111", "positions_angstrom": [[4.772, 9.815, 11.964], [4.524, 10.298, 5.801], [1.972, 4.996, 6.347], [3.275, 10.412, 9.868], [1.863, 5.203, 10.568], [3.048, 2.809, 12.29], [3.104, 3.962, 6.917], [9.626, 6.631, 11.947], [5.887, 8.987, 11.128], [0.926, 8.58, 10.115], [7.058, 5.861, 10.126], [0.696, 9.025, 11.644], [3.011, 1.234, 12.158], [7.39, 3.29, 10.533], [4.598, 0.019, 7.439], [3.506, 0.895, 5.138], [0.924, 6.164, 6.812], [7.426, 4.479, 6.194], [9.435, 8.549, 8.511], [10.198, 5.157, 12.23], [7.351, 9.608, 11.415], [1.912, 10.171, 6.743], [0.801, 6.593, 8.381], [9.848, 1.529, 6.145], [0.224, 7.724, 12.521], [8.041, 7.634, 14.18], [3.828, 8.836, 5.577], [6.206, 4.802, 12.322], [4.62, 3.964, 6.25], [1.497, 3.337, 12.388], [4.452, 5.788, 10.447], [10.448, 7.594, 9.292], [3.237, 8.404, 8.095], [8.357, 1.543, 12.08], [7.82, 9.264, 14.344], [2.063, 5.816, 13.175], [3.324, 10.338, 11.502], [7.57, 10.186, 7.394], [4.881, 6.016, 16.914], [2.565, 8.672, 6.621], [9.991, 10.076, 11.848], [9.697, 3.078, 6.552], [10.046, 5.202, 17.281], [5.847, 7.494, 11.75], [5.862, 5.965, 11.224], [2.15, 1.126, 6.021], [9.974, 0.565, 7.458], [9.91, 5.659, 6.428], [6.497, 2.114, 6.781], [3.325, 4.724, 10.008], [7.138, 0.727, 6.211], [8.572, 0.185, 11.277], [8.919, 4.444, 6.9], [8.658, 4.427, 8.518], [4.135, 9.626, 8.724], [7.327, 4.438, 9.415], [5.44, 9.053, 9.55], [1.331, 4.935, 12.098], [6.092, 4.233, 8.396], [2.154, 9.413, 12.171], [2.488, 2.455, 6.917], [8.942, 10.105, 8.276], [6.124, 3.7, 6.853], [1.508, 7.546, 6.138], [8.492, 1.073, 5.366], [8.267, 6.932, 12.746], [8.757, 0.356, 9.684], [9.528, 6.823, 10.368], [3.309, 4.565, 8.382], [6.03, 0.002, 5.265], [0.724, 1.404, 5.288], [3.672, 3.383, 10.89], [3.628, 2.808, 22.804], [5.378, 3.925, 23.085], [0.131, 5.335, 22.603], [5.371, 5.296, 24.554], [0.273, 9.652, 18.881], [7.071, 0.307, 20.506], [7.081, 5.735, 20.488], [7.131, 1.342, 24.194], [7.129, 0.085, 22.613], [8.722, 1.471, 20.549], [1.877, 0.045, 24.566], [2.745, 5.499, 17.407], [7.126, 8.059, 22.796], [3.618, 6.983, 18.89], [1.878, 9.478, 20.947], [5.449, 8.751, 16.728], [1.913, 8.296, 19.274], [3.588, 0.417, 20.485], [0.203, 5.692, 20.566], [1.872, 2.917, 19.266], [3.616, 5.336, 22.603], [8.765, 2.984, 19.145], [8.882, 3.923, 23.088], [8.875, 5.298, 24.555], [1.802, 1.478, 20.761], [6.638, 9.827, 18.778], [8.884, 0.046, 24.565], [5.379, 0.046, 24.568], [5.376, 9.176, 23.095], [3.666, 5.682, 20.603], [3.625, 0.084, 22.611], [3.624, 9.544, 18.996], [0.131, 2.808, 22.806], [3.622, 6.587, 24.189], [1.879, 3.926, 23.092], [0.072, 0.396, 20.41], [0.13, 0.086, 22.607], [0.124, 8.06, 22.798], [5.382, 2.488, 24.614], [1.871, 7.739, 24.618], [9.168, 4.143, 20.799], [5.38, 9.432, 20.978], [4.61, 2.155, 16.236], [3.63, 1.339, 24.194], [7.037, 7.262, 19.018], [8.858, 6.687, 20.694], [5.33, 6.833, 20.784], [1.881, 2.488, 24.622], [5.376, 7.736, 24.616], [8.799, 9.418, 20.761], [3.457, 1.756, 18.945], [7.123, 6.589, 24.184], [0.669, 4.881, 18.537], [7.121, 5.334, 22.599], [5.291, 8.271, 19.308], [8.876, 9.176, 23.091], [0.13, 1.337, 24.195], [0.093, 2.022, 18.944], [1.986, 6.8, 20.824], [8.963, 8.047, 19.066], [7.132, 2.81, 22.801], [8.872, 7.738, 24.615], [5.335, 4.298, 20.951], [1.807, 4.2, 20.916], [1.874, 9.176, 23.092], [3.624, 8.059, 22.804], [5.957, 2.125, 12.977], [5.438, 1.459, 20.598], [1.875, 5.296, 24.565], [8.88, 2.489, 24.621], [8.882, 0.881, 15.524], [0.124, 6.59, 24.188], [1.88, 7.223, 17.05], [8.678, 9.249, 17.137], [9.365, 9.624, 15.551], [8.264, 3.543, 13.817], [6.752, 6.892, 14.834], [0.574, 9.549, 15.329], [6.624, 0.377, 16.815], [3.836, 7.585, 14.772], [0.229, 7.244, 19.292], [7.258, 1.811, 18.334], [7.204, 3.112, 12.446], [1.332, 7.117, 14.826], [9.281, 3.726, 17.177], [3.187, 3.002, 15.517], [3.764, 3.182, 13.69], [2.229, 3.354, 17.141], [3.217, 4.862, 15.524], [5.347, 3.06, 18.997], [7.24, 4.389, 19.048], [1.746, 2.086, 14.987], [9.127, 6.446, 17.598], [0.346, 5.17, 15.837], [10.086, 3.007, 15.138], [3.48, 4.452, 18.988], [5.202, 7.287, 15.768], [9.44, 7.611, 14.997]]}, "notes_on_the_results": {"known_limit": "Where our DFT code holds a lanthanide's 4f shell in the core, it uses pslibrary's PAW files with an added f projector. That projector was set by agreement with VASP, so a repeat in VASP isn't wholly independent. "}, "run_times": ["melt and quench of 2 cells with the learned potential PET-MAD, 64 runs (170 atoms): 2,472 to 7,018 s each on 4 vCPUs (AMD EPYC, Intel Xeon).", "r²SCAN relaxation in our DFT code, 126 runs (170 atoms): 130 to 1,284 s each on 16 vCPUs (AMD EPYC, Intel Xeon).", "HSE06 single point in our DFT code, 4 runs (170 atoms): 498 to 1,972 s each on 16 vCPUs (AMD EPYC, Intel Xeon)."]}